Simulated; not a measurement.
{"formula": "Np3Se5", "space_group": "Pnma", "property": "Mössbauer parameters", "of": {"nucleus": "237Np"}, "method": {"name": "r²SCAN", "program": "dft", "known_error": "In our tests its isomer shifts missed 6 measured ones by 6 mm/s on average, of a range of 92."}, "notes": ["The parameters are for atoms at rest. They are calculated with harder PAW data than usual. Velocities are for the γ ray of 59.54 keV. The coupling is eQVzz, for the ground level's tabulated quadrupole moment Q of +3886 mb (Stone, IAEA, INDC(NDS)-0833, 2021). A site's number counts its element's sites in the structure's order.", "The isomer shift is against NpAl₂, from the density at the nucleus by a straight line that is fitted to the measured shifts of 6 sites. So few sites, of which only one is in a metal, make the known error itself unsure. The one of Np(VI) was missed by 16 mm/s when it was left out of the fit. We haven't compared this nucleus's calculated couplings with measured ones.", "Spin–orbit coupling is left out, which can move the gradients at and beside Np. In our tests it moved some heavy elements' by next to nothing, and Bi's in Bi₂Se₃ by over half.", "The gradients are those of the magnetic state, whose order, uneven filling of the orbitals or slight distortion can give a site a gradient or an asymmetry that the structure's symmetry forbids.", "The remaining notes are on the crystal's structure and ground state.", "A partly filled 5f shell has several states in r²SCAN, and a calculation can end in one that is up to 0.1 eV per atom above the lowest, with another gap and another ranking of the magnetic orders.", "The ground state's moments on neptunium are the spins alone, without the orbital moments that spin–orbit coupling brings. The real moments on neptunium, and their order, may be quite different, or they may vanish.", "r²SCAN puts the filled 5f levels of neptunium too high and the empty ones too low, so the real gap may be much wider than r²SCAN's.", "The ground state's band edges weren't searched for again with spin–orbit coupling, so its gap with that may be too wide. The ground state's two gaps alone don't show whether spin–orbit coupling has inverted the bands.", "With spin–orbit coupling a gap in r²SCAN is usually too narrow, unless the bands are inverted, so it needn't be nearer the real one than the gap without.", "r²SCAN can choose the wrong magnetic order, or give one to a crystal that really has none."], "structure": {"cell": {"a": 12.426, "b": 8.423, "c": 7.857}, "sites": [["Np", "4c", 0.0048, 0.25, 0.0617], ["Np", "8d", 0.1768, 0.4982, 0.5221], ["Se", "4c", 0.0009, 0.25, 0.4564], ["Se", "4c", 0.1868, 0.25, 0.8331], ["Se", "4c", 0.2874, 0.25, 0.3068], ["Se", "8d", 0.0971, 0.5388, 0.1671]], "relaxed_in": "r²SCAN", "starting_structure": "a measured one from the Crystallography Open Database"}, "values": {"sites": {"Np1": {"isomer_shift_mm_per_s": 3, "quadrupole_coupling_mm_per_s": null}, "Np2": {"isomer_shift_mm_per_s": 29, "quadrupole_coupling_mm_per_s": null}}, "mean_isomer_shift_mm_per_s": 20}, "ground_state": {"method": "r²SCAN", "program": "dft", "energy_above_hull_meV_per_atom": 0, "magnetic_order": "ferromagnetic"}, "notes_on_the_results": {"notes": ["At Np1 the calculation gives a quadrupole coupling eQVzz of +16.77 mm/s, from Vzz = +8.57 towards a neighbouring Se and η = 0.82, with Vzz in 10²¹ V/m².", "At Np2 the calculation gives a quadrupole coupling eQVzz of +30.59 mm/s, from Vzz = +15.6 at 62° to its shortest bond (to Se) and η = 0.47, with Vzz in 10²¹ V/m².", "No quadrupole coupling is given as a value, since the f shell may be partly filled, and this calculation can't be relied on for which of its orbitals are filled.", "No hyperfine field is given, since at Np it usually comes mostly from the 5f electrons' orbital moment, which needs spin–orbit coupling."]}, "run_times": {"this_property": ["r²SCAN single point with electric field gradients (32 atoms, 64 k-points, spin-polarised, 800 eV cutoff): 20 min on 32 vCPUs (Intel Xeon)."]}}